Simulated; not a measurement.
{"series": "Core levels after adsorption of compounds of Al on bare anatase TiO₂(101)", "what_changes": "the ligands", "about": "These values are gathered from the members' own records, and the series may have further members that aren't given here. A pair of members is compared in the methods that have both. The methods disagree on it if two put it in opposite orders, each by more than any stated margin, and it's otherwise too close to tell if one is within that margin. Signs are counted likewise. A percentage is null where the mean size is within the margin. Agreement between methods doesn't show that they're right.", "quantities": [{"quantity": "Al 2p3/2 binding energy from the clean face's vacuum level, in eV", "methods_and_checks": ["Plane-wave PAW DFT in VASP 6.6.1, as the difference of total energies with and without a core hole, corrected on a surface for the hole's periodic images. Each functional takes the same structure, which r²SCAN+rVV10 in our DFT code relaxed, mostly from a learned potential's proposal. Each element's binding energies are tied to one measured line, so the functionals' agreement on their size shows little, and it's their changes between members that test them. The runs have a frozen core, and on our test molecules r²SCAN's 2p shifts of Al, Si, P and S were on average 6 to 7% larger than all-electron PySCF's, by up to 0.6 eV, and some metals' were off by as large a share or more. A small shift whose initial- and final-state parts nearly cancel can be off by a larger one. A member with unlike atoms of an element gives the sort that its note names. Unless the quantity names an element, that atom can be of another element from one member to the next, as the one that binds comes first. Outside metals each face has its own zero, its vacuum level, so a change of binding energy between faces includes that of their potentials, and spectra wouldn't show it as it stands. Members can differ in their site and coverage, and their own records have the known errors."], "members": [{"member": "AlCl3", "note": "2p3/2 of Al in AlCl3, bonded to 3 Cl, and to O of the surface; its sort is unchecked against measurements", "r²SCAN": 80.18, "HSE06": 80.2, "PBEsol": 79.91}, {"member": "AlMe2Cl", "note": "2p3/2 of Al in AlMe2Cl, bonded to 2 C and Cl, and to O of the surface; its sort is unchecked against measurements", "r²SCAN": 78.36, "HSE06": 78.35, "PBEsol": 78.23}, {"member": "AlMe3", "note": "2p3/2 of Al in AlMe3, bonded to 3 C, and to O of the surface; its sort is unchecked against measurements", "r²SCAN": 77.78, "HSE06": 77.75, "PBEsol": 77.69}, {"member": "AlMe2(OiPr)", "note": "2p3/2 of Al in AlMe2(OiPr), bonded to O and 2 C, and to O of the surface; its sort is unchecked against measurements", "r²SCAN": 78.42, "HSE06": 78.39, "PBEsol": 78.3}, {"member": "AlEt3", "note": "2p3/2 of Al in AlEt3, bonded to 3 C, and to O of the surface; its sort is unchecked against measurements", "r²SCAN": 77.55, "HSE06": 77.5, "PBEsol": 77.47}], "agreement": {"margin": 0.1, "all methods": {"on_each_member's_sign": {"agree": 5, "disagree": 0}, "on_each_pair's_order": {"agree": 9, "disagree": 0, "too_close_to_tell": 1}}, "HSE06 against r²SCAN": {"on_each_member's_sign": {"agree": 5, "disagree": 0}, "on_each_pair's_order": {"agree": 9, "disagree": 0, "too_close_to_tell": 1}, "mean_difference": -0.02, "mean_absolute_difference_as_percent_of_the_mean_size": 0.0, "mean_absolute_difference_in_changes_between_members_as_percent_of_their_mean_size": 2.7}, "PBEsol against r²SCAN": {"on_each_member's_sign": {"agree": 5, "disagree": 0}, "on_each_pair's_order": {"agree": 9, "disagree": 0, "too_close_to_tell": 1}, "mean_difference": -0.138, "mean_absolute_difference_as_percent_of_the_mean_size": 0.2, "mean_absolute_difference_in_changes_between_members_as_percent_of_their_mean_size": 7.1}}}, {"quantity": "shift of the named atom's line from the free molecule's, in eV", "methods_and_checks": ["Plane-wave PAW DFT in VASP 6.6.1, as the difference of total energies with and without a core hole, corrected on a surface for the hole's periodic images. Each functional takes the same structure, which r²SCAN+rVV10 in our DFT code relaxed, mostly from a learned potential's proposal. Each element's binding energies are tied to one measured line, so the functionals' agreement on their size shows little, and it's their changes between members that test them. The runs have a frozen core, and on our test molecules r²SCAN's 2p shifts of Al, Si, P and S were on average 6 to 7% larger than all-electron PySCF's, by up to 0.6 eV, and some metals' were off by as large a share or more. A small shift whose initial- and final-state parts nearly cancel can be off by a larger one. A member with unlike atoms of an element gives the sort that its note names. Unless the quantity names an element, that atom can be of another element from one member to the next, as the one that binds comes first. Outside metals each face has its own zero, its vacuum level, so a change of binding energy between faces includes that of their potentials, and spectra wouldn't show it as it stands. Members can differ in their site and coverage, and their own records have the known errors."], "members": [{"member": "AlCl3", "note": "2p3/2 of Al in AlCl3, bonded to 3 Cl, and to O of the surface; counted from free AlCl3's Al bonded to 3 Cl; its sort is unchecked against measurements", "r²SCAN": -2.46, "HSE06": -2.44, "PBEsol": -2.5}, {"member": "AlMe2Cl", "note": "2p3/2 of Al in AlMe2Cl, bonded to 2 C and Cl, and to O of the surface; counted from free AlMe2Cl's Al bonded to 2 C and Cl; its sort is unchecked against measurements", "r²SCAN": -2.09, "HSE06": -2.08, "PBEsol": -2.14}, {"member": "AlMe3", "note": "2p3/2 of Al in AlMe3, bonded to 3 C, and to O of the surface; counted from free AlMe3's Al bonded to 3 C; its sort is unchecked against measurements", "r²SCAN": -1.56, "HSE06": -1.55, "PBEsol": -1.63}, {"member": "AlMe2(OiPr)", "note": "2p3/2 of Al in AlMe2(OiPr), bonded to O and 2 C, and to O of the surface; counted from free AlMe2(OiPr)'s Al bonded to O and 2 C; its sort is unchecked against measurements", "r²SCAN": -1.02, "HSE06": -1.04, "PBEsol": -1.08}, {"member": "AlEt3", "note": "2p3/2 of Al in AlEt3, bonded to 3 C, and to O of the surface; counted from free AlEt3's Al bonded to 3 C; its sort is unchecked against measurements", "r²SCAN": -1.35, "HSE06": -1.37, "PBEsol": -1.4}], "agreement": {"margin": 0.1, "all methods": {"on_each_member's_sign": {"agree": 5, "disagree": 0}, "on_each_pair's_order": {"agree": 10, "disagree": 0}}, "HSE06 against r²SCAN": {"on_each_member's_sign": {"agree": 5, "disagree": 0}, "on_each_pair's_order": {"agree": 10, "disagree": 0}, "mean_difference": 0.0, "mean_absolute_difference_as_percent_of_the_mean_size": 0.9, "mean_absolute_difference_in_changes_between_members_as_percent_of_their_mean_size": 3.0}, "PBEsol against r²SCAN": {"on_each_member's_sign": {"agree": 5, "disagree": 0}, "on_each_pair's_order": {"agree": 10, "disagree": 0}, "mean_difference": -0.054, "mean_absolute_difference_as_percent_of_the_mean_size": 3.2, "mean_absolute_difference_in_changes_between_members_as_percent_of_their_mean_size": 1.9}}}, {"quantity": "Cl 2p3/2 binding energy from the clean face's vacuum level, in eV", "methods_and_checks": ["Plane-wave PAW DFT in VASP 6.6.1, as the difference of total energies with and without a core hole, corrected on a surface for the hole's periodic images. Each functional takes the same structure, which r²SCAN+rVV10 in our DFT code relaxed, mostly from a learned potential's proposal. Each element's binding energies are tied to one measured line, so the functionals' agreement on their size shows little, and it's their changes between members that test them. The runs have a frozen core, and on our test molecules r²SCAN's 2p shifts of Al, Si, P and S were on average 6 to 7% larger than all-electron PySCF's, by up to 0.6 eV, and some metals' were off by as large a share or more. A small shift whose initial- and final-state parts nearly cancel can be off by a larger one. A member with unlike atoms of an element gives the sort that its note names. Unless the quantity names an element, that atom can be of another element from one member to the next, as the one that binds comes first. Outside metals each face has its own zero, its vacuum level, so a change of binding energy between faces includes that of their potentials, and spectra wouldn't show it as it stands. Members can differ in their site and coverage, and their own records have the known errors."], "members": [{"member": "AlCl3", "note": "2p3/2 of Cl in AlCl3, bonded to Al, and to Ti of the surface; its sort is unchecked against measurements", "r²SCAN": 204.48, "HSE06": 204.53, "PBEsol": 204.45}, {"member": "AlMe2Cl", "note": "2p3/2 of Cl in AlMe2Cl, bonded to Al, and to Ti of the surface; its sort is unchecked against measurements", "r²SCAN": 204.0, "HSE06": 204.03, "PBEsol": 203.99}], "agreement": {"margin": 0.1, "all methods": {"on_each_member's_sign": {"agree": 2, "disagree": 0}, "on_each_pair's_order": {"agree": 1, "disagree": 0}}, "HSE06 against r²SCAN": {"on_each_member's_sign": {"agree": 2, "disagree": 0}, "on_each_pair's_order": {"agree": 1, "disagree": 0}, "mean_difference": 0.04, "mean_absolute_difference_as_percent_of_the_mean_size": 0.0, "mean_absolute_difference_in_changes_between_members_as_percent_of_their_mean_size": 4.2}, "PBEsol against r²SCAN": {"on_each_member's_sign": {"agree": 2, "disagree": 0}, "on_each_pair's_order": {"agree": 1, "disagree": 0}, "mean_difference": -0.02, "mean_absolute_difference_as_percent_of_the_mean_size": 0.0, "mean_absolute_difference_in_changes_between_members_as_percent_of_their_mean_size": 4.2}}}, {"quantity": "shift from the substrate's own line, of a surface atom that the species has changed, in eV", "methods_and_checks": ["Plane-wave PAW DFT in VASP 6.6.1, as the difference of total energies with and without a core hole, corrected on a surface for the hole's periodic images. Each functional takes the same structure, which r²SCAN+rVV10 in our DFT code relaxed, mostly from a learned potential's proposal. Each element's binding energies are tied to one measured line, so the functionals' agreement on their size shows little, and it's their changes between members that test them. The runs have a frozen core, and on our test molecules r²SCAN's 2p shifts of Al, Si, P and S were on average 6 to 7% larger than all-electron PySCF's, by up to 0.6 eV, and some metals' were off by as large a share or more. A small shift whose initial- and final-state parts nearly cancel can be off by a larger one. A member with unlike atoms of an element gives the sort that its note names. Unless the quantity names an element, that atom can be of another element from one member to the next, as the one that binds comes first. Outside metals each face has its own zero, its vacuum level, so a change of binding energy between faces includes that of their potentials, and spectra wouldn't show it as it stands. Members can differ in their site and coverage, and their own records have the known errors."], "members": [{"member": "AlCl3", "note": "2p3/2 of surface Ti bonded to 5 O, and to Cl of the species; its sort is unchecked against measurements", "HSE06": -0.09}, {"member": "AlMe2Cl", "note": "2p3/2 of surface Ti bonded to 5 O, and to Cl of the species; its own record has a doubt; its sort is unchecked against measurements. Its energy was slow to settle, probably as electrons drifted into a level that the hole pulls down, so every functional's value may include some or all of that transfer.", "HSE06": -0.02, "PBEsol": -0.02}, {"member": "AlMe3", "note": "2p3/2 of surface Ti bonded to 5 O, and to C of the species; its own record has a doubt; its sort is unchecked against measurements. Its energy was slow to settle, probably as electrons drifted into a level that the hole pulls down, so every functional's value may include some or all of that transfer.", "PBEsol": -0.1}, {"member": "AlMe2(OiPr)", "note": "2p3/2 of surface Ti bonded to 5 O, and to O of the species; its own record has a doubt; its sort is unchecked against measurements. Its energy was slow to settle, probably as electrons drifted into a level that the hole pulls down, so every functional's value may include some or all of that transfer.", "HSE06": -0.01, "PBEsol": -0.02}, {"member": "AlEt3", "note": "2p3/2 of surface Ti bonded to 5 O and H, and to C of the species; its own record has a doubt; its sort is unchecked against measurements. Its energy was slow to settle, probably as electrons drifted into a level that the hole pulls down, so every functional's value may include some or all of that transfer.", "PBEsol": -0.26}]}, {"quantity": "C 1s binding energy from the clean face's vacuum level, in eV", "methods_and_checks": ["Plane-wave PAW DFT in VASP 6.6.1, as the difference of total energies with and without a core hole, corrected on a surface for the hole's periodic images. Each functional takes the same structure, which r²SCAN+rVV10 in our DFT code relaxed, mostly from a learned potential's proposal. Each element's binding energies are tied to one measured line, so the functionals' agreement on their size shows little, and it's their changes between members that test them. The runs have a frozen core, and on our test molecules r²SCAN's 2p shifts of Al, Si, P and S were on average 6 to 7% larger than all-electron PySCF's, by up to 0.6 eV, and some metals' were off by as large a share or more. A small shift whose initial- and final-state parts nearly cancel can be off by a larger one. A member with unlike atoms of an element gives the sort that its note names. Unless the quantity names an element, that atom can be of another element from one member to the next, as the one that binds comes first. Outside metals each face has its own zero, its vacuum level, so a change of binding energy between faces includes that of their potentials, and spectra wouldn't show it as it stands. Members can differ in their site and coverage, and their own records have the known errors."], "members": [{"member": "AlMe2Cl", "note": "1s of C in AlMe2Cl, bonded to 3 H and Al; the mean of 1 at 288.27 and 1 at 288.31 in r²SCAN; its sort is unchecked against measurements", "r²SCAN": 288.29, "HSE06": 288.36, "PBEsol": 288.36}, {"member": "AlMe3", "note": "1s of C in AlMe3, bonded to 3 H and Al, and to Ti of the surface; its sort is unchecked against measurements", "r²SCAN": 288.61, "HSE06": 288.7, "PBEsol": 288.68}, {"member": "AlMe2(OiPr)", "note": "1s of C in AlMe2(OiPr), bonded to 3 H and Al; its sort is unchecked against measurements", "r²SCAN": 288.43, "HSE06": 288.49, "PBEsol": 288.52}, {"member": "AlEt3", "note": "1s of C in AlEt3, bonded to 2 H, C and Al, and to Ti of the surface; its sort is unchecked against measurements", "r²SCAN": 288.75, "HSE06": 288.83, "PBEsol": 288.85}], "agreement": {"margin": 0.1, "all methods": {"on_each_member's_sign": {"agree": 4, "disagree": 0}, "on_each_pair's_order": {"agree": 6, "disagree": 0}}, "HSE06 against r²SCAN": {"on_each_member's_sign": {"agree": 4, "disagree": 0}, "on_each_pair's_order": {"agree": 6, "disagree": 0}, "mean_difference": 0.075, "mean_absolute_difference_as_percent_of_the_mean_size": 0.0, "mean_absolute_difference_in_changes_between_members_as_percent_of_their_mean_size": 6.4}, "PBEsol against r²SCAN": {"on_each_member's_sign": {"agree": 4, "disagree": 0}, "on_each_pair's_order": {"agree": 6, "disagree": 0}, "mean_difference": 0.0825, "mean_absolute_difference_as_percent_of_the_mean_size": 0.0, "mean_absolute_difference_in_changes_between_members_as_percent_of_their_mean_size": 7.1}}}]}